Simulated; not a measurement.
{"property": "XPS core-level shifts at a defect", "host": "wurtzite GaN", "formula": "GaN", "space_group": "P6_3mc", "defect": "Ge on a site of Ga next to an interstitial N", "symbol": "Ge_Ga–N_i(0)", "charge": 0, "series": ["Core-level shifts of Ge in wurtzite GaN", "Core-level shifts of the host's atoms around a guest on a site of Ga next to an interstitial N in wurtzite GaN"], "method": "Every value is calculated by DFT, and not measured, in the plane-wave PAW program VASP 6.6.1. The cell has 156 sites, on a lattice from r²SCAN in our DFT code, with one mean-value k-point, a cutoff of 410 eV, a finer grid for the density than usual and the PAW files Ga_d_GW, Ge_d_GW and N. The start is the lowest state of this charge in an earlier search of many sites, shapes and spins, in r²SCAN and HSE06. Its relaxation is in the meta-GGA r²SCAN, as a closed shell. That state's bonds, charges and core levels are used to choose at most three atoms, within 5.5 Å of the defect. On that structure, r²SCAN, the screened hybrid HSE06 and the GGA PBEsol give each one's binding energy as the difference of two total energies (ΔSCF), without and with a whole core hole. Its electron leaves the cell, the valence electrons relax, and the atoms and the other core electrons are held. The hole has no spin, and there is no spin–orbit coupling. Such an energy holds a constant of the PAW file, so only its shift is given, from a reference in the same supercell. Our own code aligns each cell with the perfect one by its far atoms' core levels, and takes out the potential of a charged defect's images, as Kumagai and Oba's point charges (Phys. Rev. B 89, 195205) in the crystal's calculated static permittivity. Bader charges are from critic2, with the smooth valence density summed in the whole density's basins, so they can differ from all-electron ones. The warm-ups start from neutral atoms' density, which in a charged cell draws a harmless warning from VASP's mixer (BRMIX).", "definitions": "A positive shift is to a higher binding energy. It's that between two peaks of one sample, with one Fermi level, in the limit of few defects. A defect that moves the Fermi level also moves all the peaks together, which isn't counted. A charged defect's own potential is counted, with no screening by free carriers or by a nearby defect of the other sign. The initial-state part is from the Kohn–Sham core level in the ground state, and the screening part is the rest, which is negative where the electrons screen the hole better than at the reference. The final state is the one that an SCF with a closed shell reached, and there are no satellites, widths or intensities. Few atoms lie beside a dilute defect, so a shift doesn't show that its peak could be seen. A small v is a vacancy.", "lab_check": "This method missed its lab check, whose mark was a mean miss of 25%. On 36 shifts of a host's atom with one or two known bonds changed, r²SCAN's mean miss was 0.63 eV, or 56% of the measured shifts' mean size (59% in HSE06 and 52% in PBEsol). Of the 34 that were measured at 0.3 eV or more, it gave 33 the right sign and 1 almost no shift, but it gave the smaller shift of Si–H in silicon the wrong sign. All are lines of O, C, Si, Ge or As, so no metal's line was checked, and none was measured at a lone defect in a bulk crystal. They are of the same bond at a surface, at an interface or in a film, where its strain, screening and charge differ. Our shift was too large in 13 of the 14 where our defect was charged (mostly O–H), and too small in 15 of the 22 where it was neutral. On 6 shifts between two forms of a guest, mostly in heavily doped or implanted samples, r²SCAN's mean miss was 2.55 eV (89%), with every sign right. Most of that miss is from two shifts in SiO₂ between forms of opposite charge, which it made about 2.5 times too large.", "known_error": "In our tests in r²SCAN, a cell about twice as large moved 35 shifts at 16 charged defects by a mean 0.02 eV (1.5% of their mean size) and at most 0.08, and 12 shifts at 6 neutral ones by a mean 0.04 eV (6%) and at most 0.15, at a deep defect in silicon. A cutoff of 600 eV with harder PAW files for the light elements moved 20 shifts by a mean 0.01 eV (0.7%). Like atoms' core levels in the perfect cells differ by up to 0.04 eV, and mostly by under 0.01, so a shift of under 0.1 eV means little. Searching 61 defects again, with three times the random moves, found a lower state at 7 of their 183 stable charges (4%).", "lines": [{"line": "Ge 2p", "atom": "Ge2", "which": "the defect's own Ge", "neighbours_in_r²SCAN": "4 N at 1.76 to 1.90 Å", "Bader_charge_in_r²SCAN_e": 2.03, "against": "the line of Ge_Ga(+1) in the same crystal", "shift_eV": {"r²SCAN": -1.02, "HSE06": -1.02, "PBEsol": -0.99}, "agreement_between_methods": "The three methods agree on the sign. They span 0.03 eV, or 3% of their mean size.", "parts_in_r²SCAN_eV": {"initial_state": -0.95, "screening": -0.07}, "alignment_and_images_included_in_r²SCAN_eV": -0.29, "reference_sites_in_r²SCAN": [{"neighbours": "4 N at 1.88 to 1.89 Å", "Bader_charge_e": 2.03}]}, {"line": "N 1s", "atom": "N1", "which": "part of the defect itself, on no site of N's own or sharing one", "neighbours_in_r²SCAN": "1 N at 1.43 Å and 2 Ga at 1.84 Å", "Bader_charge_in_r²SCAN_e": -1.11, "against": "the line of N in the perfect crystal", "shift_eV": {"r²SCAN": -0.5, "HSE06": -0.56, "PBEsol": -0.44}, "agreement_between_methods": "The three methods agree on the sign. They span 0.12 eV, or 24% of their mean size.", "parts_in_r²SCAN_eV": {"initial_state": -0.81, "screening": 0.31}, "alignment_and_images_included_in_r²SCAN_eV": 0.03, "reference_sites_in_r²SCAN": [{"neighbours": "4 Ga at 1.95 Å", "Bader_charge_e": -1.61}]}, {"line": "N 1s", "atom": "N7", "which": "of the N at and around the defect, the one with the largest positive initial-state shift, which is on or near a site of its own, 1.9 Å from the nearest part of the defect", "neighbours_in_r²SCAN": "1 Ge at 1.90 Å and 3 Ga at 1.98 to 1.99 Å", "Bader_charge_in_r²SCAN_e": -1.6, "against": "the line of N in the perfect crystal", "shift_eV": {"r²SCAN": 0.48, "HSE06": 0.52, "PBEsol": 0.44}, "agreement_between_methods": "The three methods agree on the sign. They span 0.08 eV, or 17% of their mean size.", "parts_in_r²SCAN_eV": {"initial_state": 0.56, "screening": -0.08}, "alignment_and_images_included_in_r²SCAN_eV": 0.03, "reference_sites_in_r²SCAN": [{"neighbours": "4 Ga at 1.95 Å", "Bader_charge_e": -1.61}]}], "structure_in_r²SCAN": {"shape": "One Ge lies on a 4-fold site of Ga, with 4 N at 1.76 to 1.90 Å. One N lies 0.73 Å from a 4-fold site of N, with 1 N at 1.43 Å and 2 Ga at 1.84 Å. Those two atoms are 2.76 Å apart. Of the host's other atoms, these have drawn apart: Ga–N from 1.95 to 2.66 Å and Ga–N from 1.95 to 2.67 Å.", "largest_force_eV_per_Å": 0.03, "triplet_above_the_closed_shell_at_this_structure_and_k_point_eV": 2.18, "nearest_and_most_shifted_atoms": {"columns": "atom, x, y and z (Å from the defect's middle), Bader charge (e), and initial-state shift (eV; Ga 2p, Ge 2p and N 1s) from its own site in the perfect crystal, or for one of the defect's own atoms from its reference", "rows": ["N1 -0.242 0.139 1.354 -1.11 -0.81", "Ge2 0.242 -0.139 -1.354 +2.03 -0.95", "N3 0.635 -0.368 0.347 -1.14 -0.41", "Ga4 0.067 1.945 1.543 +1.62 -0.38", "Ga5 -1.655 -1.026 1.543 +1.62 -0.39", "N6 1.789 -1.034 -1.940 -1.61 +0.35", "N7 -1.396 -0.964 -1.843 -1.60 +0.56", "N8 0.138 1.695 -1.839 -1.60 +0.55", "Ga9 0.120 -0.069 3.811 +1.65 -0.18", "Ga10 1.960 -1.131 1.384 +1.65 -0.27", "N11 -1.552 -1.047 3.482 -1.62 -0.40", "N12 0.137 1.869 3.481 -1.62 -0.40", "N13 -1.512 2.766 0.774 -1.61 -0.13", "N14 -3.157 -0.076 0.773 -1.61 -0.12", "N15 1.771 -1.022 3.319 -1.60 -0.02", "N16 0.158 -0.090 -4.426 -1.62 +0.13"]}, "references": {"Ge_Ga(+1)": "One Ge lies on a 4-fold site of Ga, with 4 N at 1.88 to 1.89 Å."}, "primitive_cell_Å": ["3.1839 0.0000 0.0000", "-1.5920 2.7574 0.0000", "0.0000 0.0000 5.1846"], "supercell_matrix": [[3, -1, 1], [-2, -3, 2], [1, -2, -2]], "nearest_image_Å": 12.6}, "run_times": ["r²SCAN relaxation in VASP, with core levels and a triplet's single point, 2 runs (156 to 157 atoms): 927 to 1,156 s each on 16 vCPUs (AMD EPYC).", "r²SCAN relaxation of the perfect cell in VASP, with core levels (156 atoms): 701 s on 16 vCPUs (AMD EPYC).", "r²SCAN single point in VASP, and its Bader charges in critic2, 3 runs (156 to 157 atoms): 485 to 809 s each on 16 vCPUs (AMD EPYC).", "r²SCAN single points without a core hole and with each, in VASP, from a semilocal warm-up, 3 runs (156 to 157 atoms): 970 to 1,439 s each on 16 vCPUs (AMD EPYC).", "HSE06 single point without a core hole, in VASP, from a semilocal warm-up, 3 runs (156 to 157 atoms): 2,780 to 3,015 s each on 16 vCPUs (AMD EPYC).", "HSE06 single point with a core hole, in VASP, from a semilocal warm-up, 5 runs (156 to 157 atoms): 1,786 to 3,475 s each on 16 vCPUs (AMD EPYC, Intel Xeon).", "PBEsol single points without a core hole and with each, in VASP, from a semilocal warm-up, 3 runs (156 to 157 atoms): 486 to 1,302 s each on 16 vCPUs (AMD EPYC, Intel Xeon).", "PBEsol single point without a core hole, in VASP, from a semilocal warm-up (156 atoms): 181 s on 16 vCPUs (Intel Xeon)."]}